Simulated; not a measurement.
{"formula": "LaFeWO6", "space_group": "Pc", "property": "band gap", "method": {"name": "HSE06, without phonons or spin–orbit coupling, but for the values that name the coupling", "program": "dft", "known_error": "In our tests on 44 magnetic insulators of 3d metals, HSE06 missed the measured gap, mostly an edge of absorption, by 0.7 eV on average, and was usually too wide."}, "notes": ["Whether the gap is direct is judged in the zone of the magnetic cell, which is twice as large as the crystal's primitive cell and folds its bands.", "Excitations within a partly filled d shell can absorb light far below this gap.", "That is with the moments along c, and is only an estimate, since a magnet's band edges may be other states in the two methods.", "The remaining notes are on the crystal's structure and ground state.", "r²SCAN+U can choose the wrong magnetic order, or give one to a crystal that really has none."], "values": {"band_gap_eV": 3.24, "gap_type": "indirect", "least_direct_gap_eV": 3.28, "band_gap_with_spin_orbit_eV": 3.21, "sizes_of_the_largest_moments_within_atomic_spheres_μB": {"Fe": 4.04}}, "structure": {"cell": {"a": 5.471, "b": 5.506, "c": 9.476, "beta": 125.25}, "sites": [["La", "2a", 0, 0.2226, 0], ["Fe", "2a", 0.2465, 0.2531, 0.7495], ["W", "2a", 0.7444, 0.2577, 0.25], ["O", "2a", 0.0251, 0.0243, 0.2733], ["O", "2a", 0.4365, 0.4691, 0.2135], ["O", "2a", 0.4831, 0.0071, 0.7191], ["O", "2a", 0.5638, 0.2574, 0.0038], ["O", "2a", 0.9342, 0.2438, 0.4911], ["O", "2a", 0.9882, 0.4756, 0.7796]], "relaxed_in": "r²SCAN+U (U = 2.5 eV on Fe and 3 eV on W)", "starting_structure": "a calculated one from the Alexandria database"}, "ground_state": {"method": "r²SCAN+U", "program": "dft", "energy_above_hull_meV_per_atom": 116, "band_gap_eV": 2.36, "band_gap_with_spin_orbit_eV": 2.33, "magnetic_order": "antiferromagnetic"}, "notes_on_the_results": {"notes": ["The gap with spin–orbit coupling is HSE06's, less the 0.03 eV that the coupling takes from the gap in r²SCAN+U on this structure."]}, "run_times": {"this_property": ["HSE06 single point with band energies (36 atoms, 16 k-points, bands at 5 k-points, spin-polarised): 84 s on 32 vCPUs (AMD EPYC)."]}}